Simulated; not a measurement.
{"formula": "CoP2O6", "space_group": "C2/c", "property": "electric field gradients and quadrupole couplings", "method": {"name": "r²SCAN+U (U = 2.3 eV on Co)", "program": "dft", "known_error": "In our tests on 74 crystals, none a known magnet or with a U, 83 quadrupole couplings lay typically 10% from the measured ones, but small ones can be far off, and in four salts with nearly degenerate d orbitals Fe's Mössbauer splittings were mostly 1.6 to 3 times too large."}, "notes": ["The gradients are for atoms at rest. Vzz is the tensor's principal value of largest size. A coupling is the size of eQVzz/h, for the isotope's tabulated quadrupole moment Q (Stone, IAEA, INDC(NDS)-0833, 2021). A site's number counts its element's sites in the structure's order.", "The gradients are those of the magnetic state, whose order, uneven filling of the orbitals or slight distortion can give a site a gradient or an asymmetry that the structure's symmetry forbids. Where it makes a site's atoms differ, the largest is given. An NQR line leaves out the hyperfine field of that order, which would split it.", "The remaining notes are on the crystal's structure and ground state.", "A crystal with this formula and space group has been made, but this one began from another, predicted structure, and needn't have the same arrangement of atoms.", "In our tests on oxides, the gap in r²SCAN with a U missed measured ones by 0.5 eV on average, and was about as often too wide as too narrow.", "r²SCAN+U can choose the wrong magnetic order, or give one to a crystal that really has none."], "caution": "The crystal's structure or ground state is in some doubt; see the notes after the results.", "values": {"sites": {"Co": {"Vzz_1e21_V_per_m2": -9.43, "asymmetry": 0.35, "Vzz_axis": "at 39° to its shortest bond (to O)", "isotope": "59Co", "quadrupole_coupling_size_MHz": 95.8, "highest_NQR_line_MHz": 20.3}, "P": {"Vzz_1e21_V_per_m2": -7.55, "asymmetry": 0.28}, "O1": {"Vzz_1e21_V_per_m2": 9.66, "asymmetry": 0.14, "isotope": "17O", "quadrupole_coupling_size_MHz": 5.98, "highest_NQR_line_MHz": 1.79}, "O2": {"Vzz_1e21_V_per_m2": 9.3, "asymmetry": 0.45, "isotope": "17O", "quadrupole_coupling_size_MHz": 5.76, "highest_NQR_line_MHz": 1.67}, "O3": {"Vzz_1e21_V_per_m2": 14.4, "asymmetry": 0.3, "isotope": "17O", "quadrupole_coupling_size_MHz": 8.9, "highest_NQR_line_MHz": 2.62}}}, "structure": {"cell": {"a": 9.793, "b": 8.872, "c": 4.994, "beta": 108.43}, "sites": [["Co", "4e", 0, 0.1127, 0.25], ["P", "8f", 0.2118, 0.4106, 0.2398], ["O", "8f", 0.15, 0.2571, 0.1921], ["O", "8f", 0.127, 0.0713, 0.6597], ["O", "8f", 0.1467, 0.4946, 0.4565]], "relaxed_in": "r²SCAN+U (U = 2.3 eV on Co)", "starting_structure": "a calculated one from the Alexandria database"}, "ground_state": {"method": "r²SCAN+U", "program": "dft", "energy_above_hull_meV_per_atom": 0, "magnetic_order": "antiferromagnetic"}, "notes_on_the_results": {"notes": ["By Löwdin's projections, Co's d orbitals hold 7.19 electrons, and dxy + dx²−y² − (dxz + dyz)/2 − dz² is −0.36, with z along the axis of Vzz. These counts move charge from anions to cations, so they compare only between sites with like neighbours, and to about 0.03 electron. A positive imbalance makes Vzz more positive, but uneven p orbitals, which aren't counted, often outweigh it.", "The remaining notes are on the crystal's structure and ground state.", "The crystal's relaxation moved far from the starting structure.", "The electrons with a U may settle in several states, and this is the lowest that a search found in this cell."]}, "run_times": {"this_property": ["r²SCAN+U single point with electric field gradients (36 atoms, 112 k-points, spin-polarised): 36 s on 16 vCPUs (AMD EPYC).", "r²SCAN+U single point (36 atoms, 112 k-points, spin-polarised): 48 s on 16 vCPUs (AMD EPYC).", "Together these used 22 vCPU-minutes."]}}